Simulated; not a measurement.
{"formula": "MgNiGe", "space_group": "I4/mmm", "property": "magnetic ground state among collinear orders", "method": {"name": "r²SCAN", "program": "dft", "known_error": "On metals of V to Ni other than oxides and halides in our tests, it told rightly whether a magnet has a net moment or is an antiferromagnet in 82 of 96, made strong magnets' net moments 14% too large on average, and gave moments to 13 of 22 that have no magnetic order. Its competing phases and elements may have used any of our builds. Put on one zero, their energies agreed within 0.13 meV per atom in nine of ten, but about one magnetic run in fifty ended in another state."}, "notes": ["The moments are spins alone, and a site's is that within a sphere whose radius is about 0.4 of its atom's shortest bond.", "Moments that are too large can reverse the polarisation's sign, as they do in iron.", "In our tests r²SCAN made most magnetic metals' net moments too large, a few by over half. A weak moment can be several times too large, and even a large one may not be real."], "caution": "Some of these results are doubtful; see the notes after them.", "structure": {"cell": {"a": 3.932, "c": 12.072}, "sites": [["Mg", "4e", 0, 0, 0.1532], ["Ni", "4c", 0, 0.5, 0], ["Ge", "4e", 0, 0, 0.382]], "relaxed_in": "r²SCAN", "starting_structure": "a calculated one from the Alexandria database"}, "values": {"magnetic_order": "ferromagnetic", "kind_of_order_is_decided_in_this_method": false, "net_moment_μB_per_formula_unit": 0.2, "magnetisation_T": 0.049, "site_moments_μB": {"Ni": 0.19}, "spin_polarisation_at_fermi_level_percent": -43, "list_of_orders": [{"order": "parallel spins", "energy_meV_per_magnetic_atom": 0}, {"order": "no moments", "energy_meV_per_magnetic_atom": 0.4}]}, "ground_state": {"method": "r²SCAN", "program": "dft", "energy_above_hull_meV_per_atom": 29}, "notes_on_the_results": {"notes": ["By their coarse meshes of k-points, the list's energies can be several meV off.", "The polarisation is averaged over about 0.1 eV, and is negative since it favours the minority spin.", "The crystal lies 29 meV per atom above another structure of this formula, a measured one (COD 4335168) in space group Pnma.", "The magnetic order is undecided, since the lowest states are too close to rank with confidence. The values are for one of them. DFT often gives a metal weak moments that the real one lacks, so this one's may not be real.", "This is the lowest state found from eight collinear starts. The list's distances and energies, per Ni, are from rougher runs with fewer k-points, on the structure relaxed from parallel spins. With the two compared states relaxed and with the full k-points, the best other state lies 1.5 meV per Ni higher."]}}